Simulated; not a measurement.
{"formula": "SrNi2F8", "space_group": "C2", "property": "orbital make-up of the electronic states", "method": {"name": "r²SCAN+U (U = 2.4 eV on Ni), with Löwdin's projections of the states", "program": "our DFT code", "known_error": "In our tests on eleven compounds of Cr to Ni, VASP's U, which acts on other orbitals than our DFT code's, gave the d states 1 to 9 points more of the valence edge, in one made the lowest empty state another band's, and moved the d states' centre up by up to 0.4 eV and the anion's p down by up to 0.6 in the five where those were compared, while another choice of orbitals often changes a share by 10 to 60% of itself."}, "notes": ["Our DFT code projects the states on free atoms' orbitals, made orthogonal by Löwdin's method, and our own script averages over energy, so counts and shares are approximate.", "A shell's centre is the mean energy of the middle 80% of its filled states, over all its element's atoms, and its marks are the means around their 10% and 90% points. Its count includes its share of the bonds, so a formally empty shell has one too.", "What a shell has below the lowest energy that is counted, as in the 2s bands of N, O and F, is left out, so its count can be short.", "Energies are from the valence-band top, and states are counted down to −12 eV. A shell may have gaps between its marks, so its centre is a mean and needn't be a level. Weight in a distant band can pull a mark far out, and the centre too.", "The U lowers the filled states of the shell that it acts on and raises the empty ones, so these figures depend on its size.", "The shares of the highest filled and the lowest empty state are means over any states that are degenerate with them. Those within 0.3 eV can differ, since a flatter band nearby can outweigh that state.", "The rest of the states lies in shells that aren't named, such as most elements' outer s, or in no orbital, as between the atoms. Most metals' empty p shells aren't projected on, so their neighbours' counts and shares take in part of that weight.", "The empty d shell of Sr is projected on for the shares, and not for the counts.", "The d shell of Sr is wide enough to take in part of the neighbours' states, so its weight in the filled states can be too high.", "The remaining notes are on the crystal's structure and ground state.", "In our tests on five chlorides and bromides, the gap in r²SCAN with a U was up to 1.5 eV too narrow. We have tested no fluoride, whose gap may be several eV too narrow.", "r²SCAN+U can choose the wrong magnetic order, or give one to a crystal that really has none."], "caution": "The crystal's structure or ground state is in some doubt; see the notes after the results.", "structure": {"cell": {"a": 11.849, "b": 4.778, "c": 5.237, "beta": 108.34}, "sites": [["Sr", "2a", 0, 0, 0], ["Ni", "4c", 0.2487, 0.0793, 0.7465], ["F", "4c", 0.1036, 0.4534, 0.1966], ["F", "4c", 0.1036, 0.2079, 0.699], ["F", "4c", 0.1931, 0.7608, 0.9262], ["F", "4c", 0.1936, 0.9133, 0.4111]], "relaxed_in": "r²SCAN+U (U = 2.4 eV on Ni)", "starting_structure": "a calculated one from the Open Quantum Materials Database"}, "values": {"filled_shells": {"Ni 3d": {"electrons_per_atom": 7.9, "centre_eV": -3.22, "lower_mark_eV": -5.4, "upper_mark_eV": -0.9}, "F 2p": {"electrons_per_atom": 5.6, "centre_eV": -2.71, "lower_mark_eV": -5.0, "upper_mark_eV": -0.9}}, "shares_within_0.3_eV_of_the_valence_band_top_percent": {"F 2p": 61, "Ni 3d": 37, "the rest": 2}, "shares_within_0.3_eV_of_the_conduction_band_bottom_percent": {"Ni 3d": 51, "F 2p": 45, "Sr 4d": 1, "the rest": 3}, "shares_of_the_highest_filled_state_percent": {"F 2p": 62, "Ni 3d": 36, "the rest": 2}, "shares_of_the_lowest_empty_state_percent": {"Ni 3d": 52, "F 2p": 44, "Sr 4d": 1, "the rest": 3}, "other_spins_edge_below_the_valence_band_top_eV": 0.43, "other_spins_edge_above_the_conduction_band_bottom_eV": 1.5, "top_and_bottom_have_opposite_spins": false}, "ground_state": {"method": "r²SCAN+U", "program": "our DFT code", "energy_above_hull_meV_per_atom": 38, "magnetic_order": "ferromagnetic", "kind_of_order_is_decided_in_this_method": false}, "notes_on_the_results": {"notes": ["The remaining notes are on the crystal's structure and ground state.", "The magnetic order is undecided, since the lowest states are too close to rank with confidence.", "The gap depends on the order: in r²SCAN+U and on the same k-points, another state, with opposed spins and no net moment, has a gap that is 0.15 eV wider.", "The electrons with a U may settle in several states, and this is the lowest that a search found in this cell."]}, "run_times": {"this_property": ["Our DFT code, r²SCAN+U single point with density of states, 2 runs (11 atoms, 180 k-points, 1,859-point k-mesh for the density of states, spin-polarised): 92 to 93 s each on 16 vCPUs (AMD EPYC).", "Of these, the runs added for the analysis of the shells (methods run: r²SCAN+U) used 25 vCPU-minutes.", "Of these, the runs added for the analysis of the band edges (methods run: r²SCAN+U) used 25 vCPU-minutes.", "A calculation may also rest on runs that weren't added for it."]}}